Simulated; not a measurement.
{"formula": "Li2PmNpO6", "space_group": "R-3", "property": "relaxed structure and formation energy", "method": {"name": "r²SCAN", "program": "Our DFT code, and our DFT code for spin–orbit coupling", "known_error": "On compounds of Pa to Cm in our tests, with or without rVV10, it missed over 50 measured formation enthalpies by 0.07 to 0.08 eV per atom and 147 volumes by 2.2% on average."}, "notes": ["A learned potential took the relaxation's first steps, and DFT finished it. No distortion of lower symmetry was looked for, except any that an order of spins or orbitals brings, so the crystal may be unstable against one.", "The values with spin–orbit coupling rest on a further run, with no atom moved. All the others leave it out. With Pa to Cm we haven't tested the coupling's effect on the formation energy against measurement, and it can differ much between functionals and between programs.", "The hull is built from a list of measured and predicted phases of these elements, in the same method. Most of those were relaxed by a learned potential and then loosely by DFT, which in a few left the potential's cell as it was.", "The density takes Pm's mass number as 145.", "The formation energy is relative to bcc Li, double hcp Pm, α-Np and O₂ molecules.", "Our list of phases has no other structure of this formula, so none was compared.", "Pm is calculated as trivalent, with its 4f electrons held in the core, so their moment and levels are left out. Its PAW file is pslibrary's, regenerated with an added f projector that was set by agreement with VASP.", "Where empty 5f levels set the gap, that in r²SCAN can be far narrower than a hybrid functional's, and we haven't tested it against measurement.", "With spin–orbit coupling a gap in r²SCAN is usually too narrow, so it needn't be nearer the real one than the gap without."], "values": {"formation_energy_eV_per_atom": -2.834, "energy_above_hull_meV_per_atom": 60, "band_gap_eV": 1.42, "gap_is_direct": true, "least_direct_gap_eV": 1.42, "density_g_per_cm3": 6.24, "volume_Å3_per_atom": 13.08, "magnetic_order_without_4f_moments": "none", "formation_energy_with_spin_orbit_eV_per_atom": -2.878, "band_gap_with_spin_orbit_eV": 1.12, "least_direct_gap_with_spin_orbit_eV": 1.14, "dimensions_of_bonding": 3, "is_polar": false, "nearest_neighbours_Å": {"Li–O": 1.97, "Np–O": 2.01, "Pm–O": 2.36}, "neighbours": {"Li": "6 O (3 at 1.97 and 3 at 2.43 Å) [LiO₆ octahedron, uneven bonds, angles 78 to 112°]", "Pm": "6 O at 2.36 Å [PmO₆ octahedron, angles 82 to 98°]", "Np": "6 O at 2.01 Å [NpO₆ octahedron]", "O": "2 Li at 1.97 and 2.43 Å, 1 Np at 2.01 Å and 1 Pm at 2.36 Å"}, "shortest_distances_of_other_pairs_Å": {"Li–Np": 3.12, "Li–Pm": 3.19, "Li–Li": 3.25}, "lowest_mixture_of_other_formulas": [{"formula": "Li2NpO4", "space_group": "Pnma", "share_of_atoms": 0.467, "formation_energy_eV_per_atom": -2.779, "structure_is_by_analogy": true}, {"formula": "Pm6NpO12", "space_group": "R-3", "share_of_atoms": 0.317, "formation_energy_eV_per_atom": -3.658, "structure_is_from": "Alexandria"}, {"formula": "Li4NpO5", "space_group": "I4/m", "share_of_atoms": 0.167, "formation_energy_eV_per_atom": -2.626, "structure_is_from": "the Materials Project"}, {"formula": "O2", "space_group": "C2/m", "share_of_atoms": 0.05, "formation_energy_eV_per_atom": -0.028, "structure_is_from": "the Materials Project"}], "energy_above_that_mixture_meV_per_atom": 60}, "structure": {"cell": {"a": 5.326, "c": 15.973}, "sites": [["Li", "6c", 0, 0, 0.2], ["Pm", "3a", 0, 0, 0], ["Np", "3b", 0, 0, 0.5], ["O", "18f", 0.0133, 0.3591, 0.2366]], "relaxed_in": "r²SCAN", "before_relaxation": {"source": "a calculated one from the Alexandria database", "space_group": "R-3", "cell": {"a": 5.386, "c": 16.056}, "sites": [["Li", "6c", 0, 0, 0.1988], ["Pm", "3a", 0, 0, 0], ["Np", "3b", 0, 0, 0.5], ["O", "18f", 0.0117, 0.3629, 0.2367]]}}, "notes_on_the_results": {"notes": ["Through its 6 O, Li shares a face with 1 Pm, edges with 3 Li and 3 Np, and corners with 3 Pm. Through its 6 O, Pm shares faces with 2 Li, and corners with 6 Li and 6 Np. Through its 6 O, Np shares edges with 6 Li, and corners with 6 Pm.", "Formation energies here have false steps from one lanthanide to the next. In our tests against measurement, and relative to La₂O₃, the sesquioxides in plain r²SCAN are bound too weakly by 0.4 eV for each Pr, 0.25 for Nd and 0.1 for Sm, and too strongly for Tb to Tm. The steps are smaller in alloys. The energy above the hull mostly cancels these steps. These calculations overstate the lanthanides' contraction. In our r²SCAN tests against measured cells, insulators' volumes were typically 2% too large with Pr or Nd and 1 to 2% too small with Dy to Tm, against 0.5% too large with Y, La or Lu.", "Promethium and neptunium have no stable isotopes, so this crystal is radioactive.", "No moments survive from a start with parallel spins.", "The band gap is direct, at the zone-boundary point k = (0, 0.5, 1). Here k is in the reciprocal axes of the conventional cell.", "The earlier builds can't add it with PAW files that hold 4f electrons in the core. The two runs' gaps are 1.14 eV with the coupling and 1.45 eV without it, and the gap that is given adds that change to the ground state's own."]}, "run_times": {"relaxation_and_ground_state": ["The learned potential PET-OMat, first guess at the structure, which DFT may not use (10 atoms): 7 s on 4 vCPUs (AMD EPYC).", "Our DFT code, r²SCAN single point, 2 runs (10 atoms): 20 s (320 k-points) and 29 s (81 k-points, spin-polarised) on 4 vCPUs (Intel Xeon).", "Our DFT code, r²SCAN single point (10 atoms, 81 k-points, spin-polarised): 10 s on 16 vCPUs (Intel Xeon).", "Our DFT code, r²SCAN relaxation (10 atoms, 81 k-points, 8 steps): 45 s on 4 vCPUs (Intel Xeon).", "Our DFT code, r²SCAN single point with band energies, 2 runs (10 atoms, 81 k-points): 15 s (bands at 79 k-points) and 19 s (bands at 88 k-points) on 4 vCPUs (Intel Xeon).", "Our DFT code, r²SCAN single point with band energies (10 atoms, 4×4×4 k-mesh, bands at 10 k-points): 23 s on 4 vCPUs (Intel Xeon).", "Our DFT code, r²SCAN+SOC single point with band energies (10 atoms, 4×4×4 k-mesh, bands at 10 k-points, with a search for the band edges over many further k-points): 36 s on 4 vCPUs (Intel Xeon).", "Together these used 16 vCPU-minutes."]}}